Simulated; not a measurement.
{"formula": "CaCu9Cd2", "space_group": "P4/mbm", "property": "optical response and colour of a metal", "method": {"name": "r²SCAN", "program": "dft", "known_error": "In our tests on 21 metals, its reflectance near 633 nm missed the measured one by 4 percentage points in the median, but by 19 to 28 in copper, TiN and AuAl₂, and in an earlier test by 38 in VN."}, "notes": ["The spectrum is that of independent particles, without local fields or spin–orbit coupling. The free electrons' damping isn't calculated, but taken as 0.1 eV. The transitions between bands are smeared by 0.1 eV, and their lifetimes, which would smooth peaks and dips, are left out.", "A reflectance is a flat surface's at normal incidence, and the colour is that of its mirror reflection in daylight. They and ε are means over polarisations. The film is free-standing and has that mean ε, and the sunlight is AM1.5G. The sphere is far smaller than the wavelength, and a value for a range is a mean over photon energy.", "r²SCAN puts the filled d bands of Cu too high, so any transitions from them begin too low, in a true metal by some tenths of an eV.", "The lowest plasmon is taken as the first energy at which ε₁ rises through zero with an ε₂ under 2, or under 5 if that zero is sharp. The strongest peak of energy loss can lie far higher. Over 8 eV ε₁ often grazes zero, so the plasmon can be many eV wide, and another zero could have counted. Its energy hasn't been tested against measurement."], "structure": {"cell": {"a": 8.316, "c": 5.009}, "sites": [["Ca", "2a", 0, 0, 0], ["Cu", "2c", 0, 0.5, 0.5], ["Cu", "8j", 0.0643, 0.2067, 0.5], ["Cu", "8k", 0.1778, 0.6778, 0.2476], ["Cd", "4g", 0.378, 0.878, 0]], "relaxed_in": "r²SCAN", "starting_structure": "a calculated one from the Materials Project"}, "values": {"unscreened_plasma_energy_of_free_electrons_eV": 5.67, "least_unscreened_plasma_energy_over_polarisations_eV": 5.14, "polarisation_of_plasmon_and_onset": "across c", "interband_onset_eV": null, "reflectance_percent": {"450 nm": 62, "550 nm": 65, "633 nm": 77, "650 nm": 79}, "permittivity_at_633_nm": {"ε1": -14, "ε2": 8.4}, "interband_ε2": {"0.5 eV": 113, "0.75 eV": 70, "1 eV": 38, "1.25 eV": 23, "1.5 eV": 14, "2 eV": 8.1, "3 eV": 8.2, "5 eV": 4.4}, "plasmonic_quality_−ε1/ε2_at_633_nm": 1.6, "colour_CIELAB": {"L*": 85, "a*": 6, "b*": 5, "C*": 7}, "sunlight_absorbed_by_an_opaque_piece_percent": 22, "daylight_through_a_10_nm_film_percent": 37, "absorption_of_a_small_sphere_in_water_um2_per_um3": {"400 to 700 nm": 22, "700 to 1350 nm": 2.1}, "mean_interband_ε2_from_800_to_2500_nm": 47}, "ground_state": {"method": "r²SCAN", "program": "dft", "energy_above_hull_meV_per_atom": 17, "magnetic_order": "none"}, "notes_on_the_results": {"notes": ["The free electrons' plasma energy is 5.67 eV (5.9 across c and 5.1 along c). The plasmon is given for light polarised across c, where the crystal conducts best. That polarisation's ε₁ first rises through zero at 7.23 eV, but with an ε₂ of 2.0 that is too damped to count as a plasmon. With such a loss a zero counts only if its width is under a fifth of its energy, and this one's width is 2.28 eV. The lowest zero that is sharp, or has little loss, is the plasmon at 10.12 eV.", "Up to 8 eV, the mean ε₂ of the transitions between bands has a local peak of 10 at 2.5 eV. For light polarised across c, the ε₂ of the transitions between bands is already over 1 at 0.3 eV, the lowest energy that is looked at, so no onset is given. A clear window, in which it stays under 1 just above the plasmon, is looked for only where the plasmon lies under 5 eV.", "At 633 nm, depending on the polarisation, it reflects 78% across c and 75% along c, a contrast of 2 points by the unrounded values.", "The absorption of a small sphere of it in water has no strong, clear peak between 0.5 and 5 eV, but rises to 104 μm² per μm³ by 5 eV. The sphere's plasmon needs ε₁ near −3.5 and a small ε₂.", "From 7.23 eV to 7.75 eV, ε₁ is negative for one polarisation and positive for another. But to count as hyperbolic it has to be larger in size than ε₂ in both, and no such range is 0.05 eV wide. Within that stretch it comes nearest at 7.32 eV, where ε is 0.10 + 2.2i across c and −0.92 + 2.5i along c."]}, "run_times": {"this_property": ["r²SCAN single point with independent-particle optics (24 atoms, 180 k-points, 116 empty bands, k·p interpolation between the k-points): 97 min on 16 vCPUs (AMD EPYC)."]}}